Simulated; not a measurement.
{"formula": "BaCoP2O7", "space_group": "P-1", "property": "Bader charges", "method": {"name": "r²SCAN+U (U = 2.3 eV on Co), with Bader's analysis of the density", "program": "our DFT code", "known_error": "In our tests on over 100 crystals, our DFT code's and VASP's mean charges of an element differed by 0.01 e in the median, and by about 0.3 e at most, in perchlorates, where our DFT code's match a calculation with all the electrons."}, "notes": ["Sites are numbered by element in the order of the structure's list, and are given only where an element's atoms differ by 0.05 e or more.", "A Bader charge is not an oxidation state: in a salt it's usually smaller, and in an alloy it also counts how the atoms share the space.", "Our own script averages the atoms' charges, and gives any maximum of the density on a bond between two like atoms of a non-metal or metalloid to those atoms.", "The remaining notes are on the crystal's structure and ground state.", "In our tests on oxides, the gap in r²SCAN with a U missed measured ones by 0.5 eV on average, and was about as often too wide as too narrow.", "r²SCAN+U can choose the wrong magnetic order, or give one to a crystal that really has none."], "structure": {"cell": {"a": 5.338, "b": 7.331, "c": 7.596, "alpha": 102.74, "beta": 91.92, "gamma": 94.05}, "sites": [["Ba", "2i", 0.2033, 0.2762, 0.4316], ["Co", "2i", 0.1973, 0.1158, 0.8959], ["P", "2i", 0.2913, 0.6885, 0.9007], ["P", "2i", 0.2998, 0.7683, 0.2869], ["O", "2i", 0.0727, 0.8867, 0.2997], ["O", "2i", 0.105, 0.8439, 0.9105], ["O", "2i", 0.212, 0.5201, 0.7553], ["O", "2i", 0.2729, 0.6263, 0.0911], ["O", "2i", 0.296, 0.6511, 0.4271], ["O", "2i", 0.4394, 0.2278, 0.106], ["O", "2i", 0.4528, 0.1115, 0.7031]], "relaxed_in": "r²SCAN+U (U = 2.3 eV on Co)", "starting_structure": "a measured one from the Crystallography Open Database"}, "values": {"mean_charges_e": {"Ba": 1.71, "Co": 1.47, "P": 3.87, "O": -1.56}, "charges_of_unlike_sites_e": {"O1": -1.55, "O2": -1.53, "O3": -1.56, "O4": -1.61, "O5": -1.57, "O6": -1.54, "O7": -1.54}, "mean_basin_volumes_Å3": {"Ba": 23.6, "Co": 10.6, "P": 2.8, "O": 14.9}}, "ground_state": {"method": "r²SCAN+U", "program": "our DFT code", "energy_above_hull_meV_per_atom": 0, "magnetic_order": "antiferromagnetic"}, "run_times": {"this_property": ["Our DFT code, r²SCAN+U single point with Bader charges (44 atoms, 80 k-points, spin-polarised): 3.0 min on 16 vCPUs (AMD EPYC)."]}}